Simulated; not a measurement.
{"formula": "Ba2CaO3", "space_group": "P-3m1", "property": "phonon spectrum", "method": {"name": "harmonic phonons by finite displacements in r²SCAN", "program": "The DFT code for the forces and phonopy 4.13 for the interpolation, with our own scripts for the force constants and sums", "known_error": "In our tests of r²SCAN on insulators without moments, the highest optical frequency at Γ, without any longitudinal shift, was typically 1.3% from the measured one (91 crystals) and the entropy at 298 K 1.2% (62), with nine in ten within about 6 and 4%, but one soft polar mode was 30% too low."}, "notes": ["The force constants are from frozen waves at 8 distinct wavevectors, on a superlattice that is at least 14 Å across.", "The LO–TO splitting is from Born charges and ε∞ found by perturbation theory with r²SCAN.", "The optical frequencies at Γ are without the shift of the longitudinal modes.", "The sums over the modes are given whether or not the crystal survives to each temperature, and leave out anharmonicity and thermal expansion.", "An instability between the calculated wavevectors could be missed, as could a weak one to a uniform strain.", "The Debye temperature is that of a Debye spectrum with the same mean frequency, and can lie far from the usual one, which rests on the sound waves.", "The dispersion's lines are in the reciprocal axes of the conventional cell, and run from Γ up to the wave that doubles the primitive cell. A point with * is interpolated, which is least sure for the lowest branches, and can make a real mode imaginary. At ζ = 0 the longitudinal modes have their shift for that direction.", "The remaining notes are on the crystal's structure and ground state.", "The gap in r²SCAN is typically 20 to 30% too narrow, by our tests."], "structure": {"cell": {"a": 3.728, "c": 9.281}, "sites": [["Ba", "2d", "1/3", "2/3", 0.3205], ["Ca", "1a", 0, 0, 0], ["O", "1b", 0, 0, 0.5], ["O", "2d", "1/3", "2/3", 0.8585]], "relaxed_in": "r²SCAN", "starting_structure": "a calculated one from the Open Quantum Materials Database"}, "values": {"has_imaginary_modes": false, "highest_frequency_cm-1": 464, "optical_frequencies_at_gamma_cm-1": [60, 60, 95, 95, 145, 145, 146, 149, 212, 212, 225, 225, 241, 421, 445], "highest_longitudinal_frequency_at_gamma_cm-1": 464, "frequencies_at_zone_boundary_cm-1": {"A": [41, 41, 48, 48, 82, 97, 97, 108, 164, 164, 178, 178, 236, 238, 238, 418, 442, 464], "L": [63, 67, 73, 91, 129, 131, 143, 173, 174, 188, 217, 228, 231, 243, 268, 279, 352, 409], "M": [63, 75, 77, 80, 118, 130, 153, 167, 174, 181, 210, 221, 230, 234, 242, 322, 381, 386]}, "dispersion_cm-1": {"(ζ, 0, 0)": {"ζ = 0": [0, 0, 0, 60, 60, 95, 96, 145, 146, 149, 211, 212, 225, 225, 241, 421, 439, 445], "ζ = 1/8*": [32, 34, 61, 62, 75, 103, 107, 148, 155, 161, 206, 207, 223, 228, 238, 404, 423, 440], "ζ = 1/4": [52, 56, 68, 97, 105, 116, 119, 161, 176, 190, 198, 208, 219, 231, 235, 360, 388, 430], "ζ = 3/8*": [61, 69, 73, 91, 123, 126, 141, 170, 181, 191, 203, 209, 228, 232, 241, 323, 374, 408], "ζ = 1/2": [63, 75, 77, 80, 118, 130, 153, 167, 174, 181, 210, 221, 230, 234, 242, 322, 381, 386]}, "(ζ, ζ, 0)": {"ζ = 0": [0, 0, 0, 60, 60, 95, 96, 145, 146, 149, 211, 212, 225, 225, 241, 421, 439, 445], "ζ = 1/6*": [54, 70, 78, 101, 101, 121, 129, 164, 184, 187, 208, 209, 215, 234, 245, 357, 363, 423], "ζ = 1/4": [66, 82, 90, 107, 115, 140, 148, 172, 185, 191, 209, 221, 230, 248, 286, 313, 336, 391], "ζ = 1/3*": [73, 73, 96, 125, 125, 135, 164, 164, 178, 206, 213, 213, 258, 264, 264, 328, 346, 346], "ζ = 1/2": [63, 75, 77, 80, 118, 130, 153, 167, 174, 181, 210, 221, 230, 234, 242, 322, 381, 386]}, "(0, 0, ζ)": {"ζ = 0": [0, 0, 0, 60, 60, 95, 95, 145, 145, 149, 212, 212, 225, 225, 226, 421, 439, 464], "ζ = 1/8*": [13, 13, 24, 59, 59, 95, 95, 145, 146, 146, 206, 206, 228, 228, 228, 421, 439, 464], "ζ = 1/4*": [25, 25, 47, 56, 56, 96, 96, 133, 151, 151, 196, 196, 231, 233, 233, 420, 440, 464], "ζ = 3/8*": [35, 35, 52, 52, 69, 97, 97, 118, 159, 159, 185, 185, 235, 237, 237, 418, 441, 464], "ζ = 1/2": [41, 41, 48, 48, 82, 97, 97, 108, 164, 164, 178, 178, 236, 238, 238, 418, 442, 464]}}, "density_of_states": {"bin_width_cm-1": 25, "percent_of_modes": [0, 1, 11, 10, 8, 9, 8, 11, 11, 11, 3, 2, 2, 2, 3, 3, 3, 2, 0]}, "mean_frequency_cm-1": 192, "mean_frequency_by_element_cm-1": {"Ba": 100, "Ca": 181, "O": 256}, "debye_temperature_of_the_mean_frequency_K": 368, "widest_gap_cm-1": 0, "zero_point_energy_meV_per_atom": 35.6, "vibrational_free_energy_meV_per_atom": {"50 K": 35, "100 K": 32, "200 K": 14, "298 K": -14, "600 K": -142, "1000 K": -371}, "vibrational_entropy_J_per_K_mol_atoms": {"50 K": 3.4, "100 K": 10.6, "200 K": 23.0, "298 K": 31.8, "600 K": 48.4, "1000 K": 61.0}, "isochoric_heat_capacity_J_per_K_mol_atoms": {"50 K": 6.6, "100 K": 14.4, "200 K": 20.9, "298 K": 22.9, "600 K": 24.4, "1000 K": 24.7}, "isochoric_specific_heat_at_298_K_J_per_g_K": 0.379, "mean_on_site_force_constant_N_per_m": {"Ba": 99, "Ca": 91, "O": 69}, "rms_displacement_along_one_axis_at_298_K_Å": {"Ba": 0.093, "Ca": 0.101, "O": 0.107}, "rms_displacement_along_one_axis_at_0_K_Å": {"Ba": 0.038, "Ca": 0.053, "O": 0.068}, "rms_displacement_by_axis_at_298_K_Å": {"Ba": {"c": 0.097, "perpendicular to c": 0.09}, "Ca": {"c": 0.085, "perpendicular to c": 0.109}, "O": {"c": 0.105, "perpendicular to c": 0.108}}}, "ground_state": {"method": "r²SCAN", "program": "dft", "energy_above_hull_meV_per_atom": 89, "magnetic_order": "none"}, "notes_on_the_results": {"notes": ["The zone's boundary is listed only where a wave doubles the cell. The softest mode there has 96% of its kinetic energy on Ba, and moves the atoms mostly perpendicular to c. Ba moves furthest.", "The spectrum has no gap wider than 6 cm⁻¹."]}, "run_times": {"this_property": ["r²SCAN single point, 9 runs (6 atoms, 256 k-points): 9 to 21 s each on 4 vCPUs (AMD EPYC), summing to 2.6 min.", "r²SCAN single point, 39 runs: from 7 s (12 atoms, 128 k-points) to 21 s (24 atoms, 64 k-points) on 16 vCPUs (AMD EPYC), summing to 9.1 min.", "r²SCAN DFPT permittivity and Born charges with their ground state (6 atoms, 144 k-points, further k-points of its own for the field's response): 18 s on 4 vCPUs (AMD EPYC).", "phonopy, phonon spectrum and thermal properties from given force constants (6 atoms): 2 s on 4 vCPUs (Intel Xeon).", "phonopy, phonon density of states from given force constants (6 atoms): 1 s on 4 vCPUs (Intel Xeon).", "phonopy, phonon dispersion from given force constants (6 atoms): 1 s on 4 vCPUs (Intel Xeon).", "Together these used 2.6 vCPU-hours."]}}